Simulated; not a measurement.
{"formula": "ZnHfF6", "space_group": "R-3", "property": "orbital make-up of the electronic states", "method": {"name": "r²SCAN, with Löwdin's projections of the states", "program": "our DFT code", "known_error": "In our tests on 61 crystals, our DFT code and VASP agreed within 0.05 eV on a centre and 1 point on a share nine times in ten, but another choice of orbitals often changes a share by 10 to 60% of itself, and typically moves a centre by 0.1 eV, or by 0.3 for an early metal's d and 0.7 for a metal's p."}, "notes": ["Our DFT code projects the states on free atoms' orbitals, made orthogonal by Löwdin's method, and our own script averages over energy, so counts and shares are approximate.", "A shell's centre is the mean energy of the middle 80% of its filled states, over all its element's atoms, and its marks are the means around their 10% and 90% points. Its count includes its share of the bonds, so a formally empty shell has one too.", "What a shell has below the lowest energy that is counted, as in the 2s bands of N, O and F, is left out, so its count can be short.", "In our tests against measurement (in arXiv:1505.05245 and arXiv:2007.11150), r²SCAN put the d states of Zn and Cd 1.6 to 3.2 eV too high.", "Energies are from the valence-band top, and states are counted down to −12 eV, or −17 for Zn 3d. A shell may have gaps between its marks, so its centre is a mean and needn't be a level. Weight in a distant band can pull a mark far out, and the centre too.", "The shares of the highest filled and the lowest empty state are means over any states that are degenerate with them. Those within 0.3 eV can differ, since a flatter band nearby can outweigh that state.", "These states are calculated without spin–orbit coupling, which would split Hf 5d.", "The remaining notes are on the crystal's structure and ground state.", "The gap of a halide in r²SCAN is typically 25 to 35% too narrow, by our tests."], "caution": "Some of these results are doubtful; see the notes after them.", "structure": {"cell": {"a": 5.357, "c": 13.991}, "sites": [["Zn", "3a", 0, 0, 0], ["Hf", "3b", 0, 0, 0.5], ["F", "18f", 0.0008, 0.3999, 0.2495]], "relaxed_in": "r²SCAN", "starting_structure": "a calculated one, made by putting other elements into a structure from the Materials Project or the Crystallography Open Database and relaxing it with the learned potential PET-OMat"}, "values": {"filled_shells": {"Zn 3d": {"electrons_per_atom": 10.0, "centre_eV": -2.14, "lower_mark_eV": -4.0, "upper_mark_eV": -0.3}, "Hf 5d": {"electrons_per_atom": 1.4, "centre_eV": -3.08, "lower_mark_eV": -4.6, "upper_mark_eV": -1.7}, "F 2p": {"electrons_per_atom": 5.6, "centre_eV": -2.19, "lower_mark_eV": -4.2, "upper_mark_eV": -0.9}}, "shares_within_0.3_eV_of_the_valence_band_top_percent": {"F 2p": 51, "Zn 3d": 46, "Hf 5d": 1, "the rest": 2}, "shares_within_0.3_eV_of_the_conduction_band_bottom_percent": {"F 2p": 3, "Hf 5d": 1, "the rest": 95}, "shares_of_the_highest_filled_state_percent": {"F 2p": 53, "Zn 3d": 45, "the rest": 2}, "shares_of_the_lowest_empty_state_percent": {"F 2p": 2, "Hf 5d": 1, "the rest": 97}}, "ground_state": {"method": "r²SCAN", "program": "our DFT code", "energy_above_hull_meV_per_atom": 10, "magnetic_order": "none"}, "notes_on_the_results": {"notes": ["The rest of the states lies in shells that aren't named, such as most elements' outer s, or in no orbital, as between the atoms. At the conduction-band bottom it is so large that the named shells are a poor description. Most metals' empty p shells aren't projected on, so their neighbours' counts and shares take in part of that weight."]}, "run_times": {"this_property": ["Our DFT code, r²SCAN single point with density of states (8 atoms, 6×6×6 k-mesh, 13×13×13 k-mesh for the density of states): 12 s on 16 vCPUs (AMD EPYC)."]}}